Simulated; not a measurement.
{"fragment": "Al(Me-amd)Cl2", "formula": "AlC4H9N2Cl2", "abbreviations": {"Me-amd": "N,N'-dimethylacetamidinate, C4H9N2"}, "face": "RuAl(110)", "about": "Part of a network of reactions for the thermal atomic layer deposition of RuAl on itself. The slab was cut from the crystal at rev-vdW-DF2's lattice (a = 2.993 Å), and is 6.3 Å thick, with its lowest 50% of atoms held and Al and Ru outermost. In rev-vdW-DF2 its surface energy is 42% above that of the lowest face that was tried, (100), at chemical potentials midway between those of the film's equilibria with its two neighbouring solids. In rev-vdW-DF2's tests of this slab with Cl, CO and an adatom, a finer k-mesh than the energies' moved an energy of adsorption by up to 0.007 eV (0.4%), a wider cell (where the site was the same) by 0.01 eV (0.6%), and more held layers by 0.05 eV (2.7%), where the percentages are of those energies' mean size. The clean slab has no moment in rev-vdW-DF2, but r²SCAN+rVV10 has a magnetic state that is 1 meV an atom lower, which isn't used.", "method": "Plane-wave PAW DFT. rev-vdW-DF2 made the structures and vibrations, from starts that learned potentials proposed, and r²SCAN+rVV10, optB88-vdW and RPBE are single points on those structures. optB88-vdW is close kin to rev-vdW-DF2, so their agreement shows little, and RPBE has no dispersion, so it binds large fragments too weakly. A star marks what is adsorbed. Each fragment is alone in its cell on a clean face, where a film that grows is crowded and rough. Energies are electronic, with no zero-point energy unless they say so. The slab is Al32Ru32, with its lowest 32 atoms held, in a cell of 1.01 nm² by 25 Å, with a dipole correction. Its k-mesh is 2×2 shifted for structures and 3×3 for energies, which are extrapolated from a Gaussian smearing of 0.2 eV. Each energy had a search for lower electronic states. rev-vdW-DF2's also tested for a magnet, and the other methods have spin only where it found one. Free molecules and solids were relaxed in rev-vdW-DF2 too, in cells and meshes of their own, and each method has one cutoff for them and the slab. Atoms count as bonded within 1.22 times the sum of their covalent radii plus 0.1 Å, and hollows of different stacking aren't told apart. Wavenumbers are with the slab held still, so by the reduced mass the stretch of a bond to one of its atoms is too low, by up to about half where that atom is much the lighter.", "search": "The learned potential PET-MAD relaxed 112 starts, which were made by docking it at random sites. It then tried 96 changes to the lowest. Another learned potential relaxed 144 more starts. DFT relaxed 5 of the proposed structures.", "known_errors": ["Against 9 binding energies of H, O and small molecules on Ru, Rh and Ir, derived from measurements, the mean absolute error was 0.33 eV (29% of the mean size) in rev-vdW-DF2, 0.49 (43%) in r²SCAN+rVV10, 0.33 (29%) in optB88-vdW and 0.29 (25%) in RPBE. In rev-vdW-DF2, all of them were too strong. RPBE's error is mostly that of NH₃ and two alkanes, which it binds too weakly or not at all. In rev-vdW-DF2, 7 differences between them of over 0.2 eV (0.61 on average) were 25% off, and 100% had the right sign. So rev-vdW-DF2 missed our pass mark (0.2 eV and 25%, with differences under 50% off and 85% right in sign). Trends between faces are barely tested. No measured case had a halogen, a precursor or a large ligand, or was on Mo or a compound.", "In all 26 whole reactions that were checked against tabulated enthalpies (of metal halides, carbonyls and RuO₄), all four methods put the way from the gaseous precursor to the film too far uphill, by a mean 1.6 to 1.9 eV a molecule (47% to 57% of the mean size). Their spread doesn't show this error, and how it's shared among the steps is unknown.", "A random 75 early fragments were searched again, about three times as hard and from another seed. In rev-vdW-DF2 that found a state over 0.1 eV lower (3% of a mean formation energy) in 6 of them, by at most 0.8 eV. The larger ones among them had had about 50 to 65 starts on PET-MAD, where later ones have 112."], "first_starts_that_became_something_else_on_PET-MAD": {"Al(Me-amd)Cl* + Cl*": 45, "AlCl2* + Me-amd*": 2, "Al(Me-amd)* + 2 Cl*": 1, "AlCl* + Me-amd* + Cl*": 1}, "adsorption_energy_eV": {"reaction": "Al(Me-amd)Cl2(g) → Al(Me-amd)Cl2*", "rev-vdW-DF2": -2.18, "r²SCAN+rVV10": -2.48, "optB88-vdW": -2.15, "RPBE": -0.14, "range": "2.34 eV, 135% of their mean size (0.33 eV without RPBE)", "signs": "agree"}, "formation_energy_eV": {"reaction": "Al(solid) + 4 CH4(g) + 2 NH3(g) + 2 HCl(g) → Al(Me-amd)Cl2* + 7.5 H2(g)", "rev-vdW-DF2": -1.24, "r²SCAN+rVV10": -1.08, "optB88-vdW": -1.56, "RPBE": 1.86, "range": "3.42 eV, 238% of their mean size (0.48 eV without RPBE)", "signs": "differ, but only by RPBE's"}, "desorption": {"about": "Whole, by detailed balance with an ideal gas, assuming that every collision sticks with no barrier, on 15 sites a nm². It may react sooner. The adsorbate's atoms vibrate harmonically on a rigid slab, with imaginary modes and those under 50 cm⁻¹ raised to that, which understates the entropy of what is loosely bound.", "°C": [200, 300, 400], "rev-vdW-DF2_zero_point_change_on_adsorbing_eV": -0.0, "free_energy_of_adsorption_at_10_Pa_eV": {"rev-vdW-DF2": [-0.64, -0.32, 0.0], "r²SCAN+rVV10": [-0.93, -0.61, -0.29], "optB88-vdW": [-0.6, -0.28, 0.03]}, "log10_rate_constant_per_s": {"rev-vdW-DF2": [-3.0, 0.9, 3.7], "r²SCAN+rVV10": [-6.1, -1.6, 1.5], "optB88-vdW": [-2.7, 1.2, 4.0], "range": [3.4, 2.8, 2.5]}, "unbound_at_this_structure_or_too_weakly_bound_for_a_rate_in": ["RPBE"]}, "in_rev-vdW-DF2": {"bonded": "Al to 2 Al and 2 Ru; N to 1 Al and 1 Ru; H to 1 Ru; Cl to 1 Ru", "bonds_to_the_slab_Å": {"Al1–Ru(s)": [2.54, 2.6], "Al1–Al(s)": [3.0, 3.0], "N12–Al(s)": [2.17], "N12–Ru(s)": [2.28], "H15–Ru(s)": [1.96], "Cl18–Ru(s)": [2.53]}, "own_bonds_Å": {"Al1–N6": 1.96, "C2–N6": 1.46, "N6–C7": 1.31, "C7–C8": 1.5, "C7–N12": 1.39, "N12–C13": 1.47, "Al1–Cl17": 2.17, "Al1–Cl18": 2.29}, "bader_charge_e": -0.14, "bader_charges_e": {"Al1": 2.13, "C2": 0.32, "N6": -1.37, "C7": 0.97, "C8": 0.01, "N12": -1.23, "C13": 0.29, "Cl17": -0.82, "Cl18": -0.7}, "work_function_eV": {"clean": 4.91, "with_it": 4.32}, "d_band_centre_of_the_bonded_atoms_when_clean_eV": -0.83, "largest_move_of_a_slab_atom_Å": 0.21, "wavenumbers_cm-1": "46 50 61 75 85 107 115 132 143 151 171 179 198 225 251 288 323 339 357 382 431 453 529 551 639 805 952 985 1009 1029 1083 1093 1122 1142 1280 1332 1341 1387 1400 1417 1426 1435 1447 1469 1532 2488 2924 2929 2945 2982 2986 3014 3044 3053", "poses_and_their_eV_above_it_on_the_structures_mesh": [["Al to 2 Al and 2 Ru; N to 1 Al and 1 Ru; H to 1 Ru; Cl to 1 Ru", 0.0], ["Al to 1 Al and 2 Ru; N to 1 Ru; N to 1 Al; Cl to 1 Ru", 0.01], ["Al to 2 Al and 2 Ru; N to 1 Al; N to 1 Ru; Cl to 1 Ru", 0.03], ["Al to 1 Al and 2 Ru; N to 1 Al; N to 1 Ru; Cl to 1 Ru", 0.03], ["Al to 1 Al and 2 Ru; N to 1 Ru (×2); Cl to 1 Ru", 0.1]], "structure_Å": "Al1 0.00 0.00 2.14; C2 -1.98 1.91 3.54; H3 -1.15 2.61 3.37; H4 -2.06 1.73 4.63; H5 -2.91 2.38 3.18; N6 -1.71 0.67 2.82; C7 -2.59 -0.30 2.78; C8 -3.87 -0.23 3.56; H9 -4.39 0.70 3.28; H10 -4.54 -1.07 3.33; H11 -3.68 -0.19 4.65; N12 -2.34 -1.34 1.91; C13 -2.53 -2.68 2.50; H14 -1.57 -3.09 2.83; H15 -3.06 -3.40 1.81; H16 -3.21 -2.66 3.37; Cl17 0.68 -1.40 3.66; Cl18 1.32 1.82 2.56; Al(s) -1.65 1.23 -0.05; Al(s) 1.71 -1.19 -0.02; Ru(s) -0.89 -1.30 0.15; Ru(s) 0.95 1.31 0.11; Al(s) -3.48 -1.17 0.07; Ru(s) -2.50 -3.68 -0.05"}, "run_times": ["a search for a fragment's poses with the learned potential PET-MAD (82 atoms): 688 s on 16 vCPUs (AMD EPYC).", "relaxations with a learned potential, and not DFT (82 atoms): 24 s on one shared H100.", "rev-vdW-DF2 relaxation of a slab, 6 runs (64 to 82 atoms): 22 to 190 s each on 16 vCPUs (AMD EPYC, Intel Xeon).", "rev-vdW-DF2 single point on a slab, with a search for lower electronic states, 4 runs (64 to 82 atoms): 15 to 615 s each on 16 vCPUs (AMD EPYC, Intel Xeon).", "r²SCAN+rVV10 single point on a slab, with a search for lower electronic states, 2 runs (64 to 82 atoms): 134 to 202 s each on 16 vCPUs (Intel Xeon).", "optB88-vdW single point on a slab, with a search for lower electronic states, 2 runs (64 to 82 atoms): 29 to 48 s each on 16 vCPUs (AMD EPYC, Intel Xeon).", "RPBE single point on a slab, with a search for lower electronic states, 2 runs (64 to 82 atoms): 24 to 129 s each on 16 vCPUs (AMD EPYC, Intel Xeon).", "rev-vdW-DF2 force constants of an adsorbate by finite differences in the DFT code, 3 runs (82 atoms): 403 to 1,305 s each on 16 vCPUs (AMD EPYC, Intel Xeon)."]}